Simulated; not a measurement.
{"formula": "Ni12Pt2Ge7", "space_group": "P-6", "property": "band gap", "method": {"name": "HSE06, without phonons or spin–orbit coupling", "program": "dft", "known_error": "In our tests HSE06 closed several narrow gaps, of up to 0.3 eV, and an optical one of 0.75 eV. A zero can also be false where the real crystal has a lower symmetry."}, "values": {"band_gap_eV": 0.0, "band_gap_with_spin_orbit_eV": null}, "structure": {"cell": {"a": 10.087, "c": 2.913}, "sites": [["Ni", "3j", 0.1193, 0.4112, 0], ["Ni", "3j", 0.409, 0.2446, 0], ["Ni", "3k", 0.0479, 0.7908, 0.5], ["Ni", "3k", 0.5145, 0.1007, 0.5], ["Pt", "1a", 0, 0, 0], ["Pt", "1d", "1/3", "2/3", 0.5], ["Ge", "1e", "2/3", "1/3", 0], ["Ge", "3j", 0.0868, 0.624, 0], ["Ge", "3k", 0.2468, 0.0426, 0.5]], "relaxed_in": "r²SCAN", "starting_structure": "a calculated one from the Alexandria database"}, "ground_state": {"method": "r²SCAN", "program": "dft", "energy_above_hull_meV_per_atom": 50, "band_gap_eV": 0.0, "band_gap_with_spin_orbit_eV": 0.0, "magnetic_order": "none"}, "notes_on_the_results": {"notes": ["HSE06 with spin–orbit coupling wasn't run, since so plain a metal would have no gap with it either."]}, "run_times": {"this_property": ["HSE06 single point with band energies (21 atoms, 81 k-points, bands at 6 k-points): 3.6 min on 16 vCPUs (Intel Xeon)."]}}